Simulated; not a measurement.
{"formula": "Ag13Ga5", "space_group": "Pm", "property": "plasma frequency and Fermi velocity", "method": {"name": "r²SCAN", "program": "The DFT code and BoltzTraP2 26.3.1", "known_error": "In our tests on 28 metals, its plasma frequencies missed the measured ones by 13% in the median and were mostly too high, most of all in the magnets Fe and FeSn, at 1.7 and 2.6 times the measured."}, "notes": ["BoltzTraP2 interpolated the bands from 3825 irreducible k-points. The sums over the Fermi surface are at 300 K, without spin–orbit coupling. The plasma frequency is Drude's, unscreened. All electrons are taken to have one mean free path λ, which isn't calculated. Correlations that make electrons heavier are left out."], "values": {"plasma_frequency_eV": 5.58, "rms_fermi_velocity_1e5_m_per_s": 9.28, "resistivity_times_mean_free_path_1e-16_ohm_m2": 15.5, "lowest_plasma_frequency_eV": 5.31, "highest_plasma_frequency_eV": 5.74, "resistivity_times_mean_free_path_along_best_axis_1e-16_ohm_m2": 14.6, "resistivity_times_mean_free_path_along_worst_axis_1e-16_ohm_m2": 16.8}, "structure": {"cell": {"a": 7.781, "b": 2.905, "c": 13.411, "beta": 90.04}, "sites": [["Ag", "1a", 0, 0, 0], ["Ag", "1a", 0.0057, 0, 0.7004], ["Ag", "1a", 0.0522, 0, 0.3446], ["Ag", "1a", 0.4976, 0, 0.499], ["Ag", "1a", 0.5013, 0, 0.1941], ["Ag", "1a", 0.5448, 0, 0.849], ["Ag", "1a", 0.8507, 0, 0.5146], ["Ag", "1b", 0.1695, 0.5, 0.1646], ["Ag", "1b", 0.1722, 0.5, 0.5304], ["Ag", "1b", 0.2142, 0.5, 0.8501], ["Ag", "1b", 0.6643, 0.5, 0.6692], ["Ag", "1b", 0.6684, 0.5, 0.029], ["Ag", "1b", 0.7116, 0.5, 0.3441], ["Ga", "1a", 0.3487, 0, 0.0145], ["Ga", "1a", 0.3501, 0, 0.6809], ["Ga", "1a", 0.8502, 0, 0.1821], ["Ga", "1b", 0.3523, 0.5, 0.3479], ["Ga", "1b", 0.8482, 0.5, 0.847]], "relaxed_in": "r²SCAN", "starting_structure": "a calculated one from the Alexandria database"}, "ground_state": {"method": "r²SCAN", "program": "dft", "energy_above_hull_meV_per_atom": 2, "magnetic_order": "none"}, "notes_on_the_results": {"notes": ["The plasma frequency is 5.74 eV along a, 5.69 along c and 5.31 along b, with a root mean square of 5.58. On their own k-mesh, these sums have 0.23 states per eV and atom at the Fermi level.", "The resistivity times λ is 14.6 × 10⁻¹⁶ Ω m² along a, 15.4 along b and 16.8 along c, with a harmonic mean of 15.5."]}, "run_times": {"this_property": ["r²SCAN single point with band energies, 18 runs (18 atoms, 160 k-points): from 22 s (bands at 72 k-points) to 5.0 min (bands at 320 k-points) on 16 vCPUs, summing to 37 min.", "BoltzTraP2, band interpolation and Boltzmann transport, 4 runs (18 atoms, 10 bands): from 10 s (72 irreducible k-points) to 18 s (1,360 irreducible k-points) on 4 vCPUs (Intel Xeon), summing to 53 s.", "BoltzTraP2, band interpolation and Boltzmann transport (18 atoms, 10 bands, 3,825 irreducible k-points): 42 s on 32 vCPUs (Intel Xeon).", "Together these used 10 vCPU-hours."]}}